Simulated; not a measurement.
{"formula": "Rb3Ag2MgBr9", "space_group": "P-3m1", "property": "plasma frequency and Fermi velocity", "method": {"name": "r²SCAN+rVV10", "program": "The DFT code and BoltzTraP2 26.3.1", "known_error": "In our tests on 28 metals, its plasma frequencies missed the measured ones by 13% in the median and were mostly too high, most of all in the magnets Fe and FeSn, at 1.7 and 2.6 times the measured."}, "notes": ["BoltzTraP2 interpolated the bands from 60 irreducible k-points. The sums over the Fermi surface are at 300 K, without spin–orbit coupling. The plasma frequency is Drude's, unscreened. All electrons are taken to have one mean free path λ, which isn't calculated. Correlations that make electrons heavier are left out."], "caution": "The crystal's structure or ground state is in some doubt; see the notes after the results.", "values": {"plasma_frequency_eV": 1.34, "rms_fermi_velocity_1e5_m_per_s": 3.32, "resistivity_times_mean_free_path_1e-16_ohm_m2": 93.4, "lowest_plasma_frequency_eV": 1.03, "highest_plasma_frequency_eV": 1.47, "resistivity_times_mean_free_path_along_best_axis_1e-16_ohm_m2": 78.8, "resistivity_times_mean_free_path_along_worst_axis_1e-16_ohm_m2": 149}, "structure": {"cell": {"a": 7.524, "c": 9.25}, "sites": [["Rb", "1a", 0, 0, 0], ["Rb", "2d", "1/3", "2/3", 0.3398], ["Ag", "2d", "1/3", "2/3", 0.8353], ["Mg", "1b", 0, 0, 0.5], ["Br", "3e", 0.5, 0, 0], ["Br", "6i", 0.1647, 0.8353, 0.6656]], "relaxed_in": "r²SCAN+rVV10", "starting_structure": "a calculated one from the Alexandria database"}, "ground_state": {"method": "r²SCAN+rVV10", "program": "dft", "energy_above_hull_meV_per_atom": 38, "magnetic_order": "none"}, "notes_on_the_results": {"notes": ["The plasma frequency is 1.47 eV in the ab plane and 1.03 along c, with a root mean square of 1.34. On their own k-mesh, these sums have 0.19 states per eV and atom at the Fermi level.", "The resistivity times λ is 78.8 × 10⁻¹⁶ Ω m² in the ab plane and 149 along c, with a harmonic mean of 93.4.", "The remaining notes are on the crystal's structure and ground state.", "The ground state's Fermi level lies about 0.3 eV below a gap of about 2.6 eV, with 2 holes between them for every 15 atoms.", "By the formula's charges, there are holes on its Ag or its anions, which r²SCAN+rVV10 may spread too far. So the real crystal may have moments or a gap, as most other salts with such holes do in our calculations."]}, "run_times": {"this_property": ["r²SCAN+rVV10 single point with band energies, 3 runs (15 atoms, 135 k-points): from 15 s (bands at 60 k-points) to 35 s (bands at 320 k-points) on 16 vCPUs (Intel Xeon), summing to 71 s.", "BoltzTraP2, band interpolation and Boltzmann transport, 2 runs (15 atoms, 3 bands): 2 s (24 irreducible k-points) and 2 s (60 irreducible k-points) on 4 vCPUs (AMD EPYC).", "Together these used 19 vCPU-minutes."]}}